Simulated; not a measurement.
{"material": "amorphous Al₄₅Si₂₅Ge₁₉La₁₁ oxide", "nominal_atomic_percent": {"Al": 16.54, "Ge": 6.99, "La": 4.04, "O": 63.24, "Si": 9.19}, "how_its_cells_were_made": "The learned potential PET-MAD-S 1.6 cooled 6 melts of about 99 atoms (starting temperature 3600 to 4100 K) at 79 to 90 K/ps, with its pressure corrected to DFT's, to 45% of their starting temperature, and then to 300 K in a few ps. VASP, in r²SCAN+rVV10 without spin, then relaxed each glass's atoms and volume at 0 K. Springs kept the hot anions from pairing. So fast a quench leaves more disorder than a real glass has, and the composition may really crystallise or unmix.", "cell": "Number 5 of 6. One cell's values scatter about the glass's.", "atoms_in_the_cell": {"Al": 16, "Ge": 7, "La": 4, "O": 62, "Si": 9}, "structure": {"method": "A learned potential's quench, last relaxed in r²SCAN+rVV10 by our DFT code.", "cubic_cell_side_angstrom": 10.848, "positions_angstrom": {"Al": [[7.44, 2.95, 6.44], [2.65, 3.19, 10.68], [10.18, 5.56, 8.77], [0.68, 10.41, 7.19], [10.78, 7.44, 6.5], [1.3, 5.1, 7.08], [2.83, 5.35, 2.06], [2.7, 9.38, 0.3], [9.24, 0.2, 9.13], [1.06, 0.72, 0.06], [5.45, 4.88, 6.32], [7.69, 3.65, 9.73], [3.41, 10.77, 8.55], [2.51, 6.35, 9.81], [5.1, 6.84, 8.88], [2.89, 8.09, 6.97]], "Ge": [[4.27, 6.92, 4.38], [3.55, 2.6, 6.99], [6.52, 9.47, 8.8], [1.11, 4.62, 3.87], [8.01, 10.62, 6.36], [5.18, 10.37, 1.77], [0.2, 8.5, 9.57]], "La": [[8.71, 5.5, 4.41], [4.9, 3.11, 3.78], [10.23, 3.88, 1.09], [7.95, 6.71, 0.35]], "O": [[0.91, 1.18, 7.84], [0.96, 5.6, 2.44], [6.88, 4.39, 5.37], [1.61, 6.94, 6.55], [4.33, 5.29, 5.03], [9.14, 4.75, 9.96], [0.59, 2.29, 5.46], [8.46, 9.91, 4.86], [0.13, 8.75, 7.79], [1.12, 2.48, 10.0], [10.47, 3.62, 3.49], [4.29, 6.07, 10.32], [9.95, 7.23, 9.88], [2.63, 3.94, 3.32], [1.14, 5.83, 8.84], [2.39, 10.69, 10.0], [10.14, 7.86, 4.92], [4.07, 0.58, 2.72], [4.54, 4.65, 1.71], [2.71, 4.09, 7.22], [3.88, 8.13, 5.55], [9.67, 1.88, 9.27], [0.53, 5.04, 5.41], [4.28, 9.21, 0.87], [10.13, 9.76, 2.83], [1.65, 1.19, 3.47], [3.34, 6.83, 2.92], [7.03, 9.38, 7.11], [8.27, 7.95, 3.18], [8.25, 0.42, 1.76], [6.05, 7.17, 4.17], [5.94, 0.69, 0.74], [2.43, 1.91, 1.07], [6.45, 7.83, 9.43], [6.66, 2.41, 2.63], [3.63, 1.61, 8.36], [2.19, 4.9, 0.31], [9.61, 1.26, 3.78], [4.9, 9.98, 8.86], [8.78, 5.26, 2.09], [5.1, 3.11, 6.36], [9.49, 10.77, 7.37], [7.89, 2.57, 0.27], [1.82, 10.35, 1.49], [0.03, 3.87, 7.93], [3.44, 7.36, 8.49], [7.78, 10.32, 9.65], [0.95, 10.55, 5.48], [4.29, 3.41, 10.25], [10.65, 1.21, 1.29], [7.19, 1.24, 6.09], [9.0, 3.21, 5.57], [5.66, 5.84, 7.66], [6.12, 9.64, 3.04], [3.08, 1.6, 5.57], [10.64, 10.2, 10.03], [6.31, 7.47, 1.55], [9.79, 6.22, 7.2], [6.52, 4.81, 10.55], [7.43, 3.33, 8.1], [1.73, 8.01, 10.46], [2.44, 9.77, 7.47]], "Si": [[4.96, 4.68, 0.13], [0.19, 2.41, 8.59], [9.72, 0.43, 2.39], [7.18, 1.59, 1.35], [6.62, 8.09, 2.97], [10.07, 2.51, 4.65], [1.61, 1.09, 5.07], [9.35, 8.92, 3.99], [2.54, 0.78, 2.23]]}}, "density": {"method": "The volume that VASP's r²SCAN+rVV10 gave after the learned potential's quench.", "known_error": "It was 4% from the measured density (root mean square) in 45 oxide glasses and dense films.", "g_per_cm3": 3.56}, "thermal_conductivity": {"method": "Calculated by the harmonic theory of Allen and Feldman, in r²SCAN+rVV10 without spin, by our plane-wave PAW DFT code. That relaxed the cell's atoms again at its volume, to 0.003 eV/Å, and found its force constants by perturbation theory, at 500 eV and Γ. They were interpolated to 4×4×4 wavevectors, with the long-ranged forces of the Born charges. A mode's diffusivity sums its couplings to the others by the heat flux, and we gave that sum's delta function a Gaussian's standard deviation of 1.4 meV, which is four spacings of the lower half of the modes. The modes have Bose–Einstein statistics, and the structure is frozen at every temperature. Anharmonicity, the long free paths of sound waves, any electrons' heat and a film's interfaces are left out.", "known_error": "It usually reads low, and it failed its check on films. For about 55 bulk oxide glasses at room temperature, it gave a median 0.8 of the measured value, and 0.65 to 1.1 for eight in ten. About a quarter of those were measured as diffusivities, which we multiplied by our own heat capacities. For 19 oxide and nitride films the median was 0.8 too, but that range was 0.5 to 1.6, and it predicted the changes between one laboratory's films no better than assuming none. In–Zn and In–Ga–Zn oxides read 0.45 to 0.75, and no oxide of Hf or Zr could be checked. Other temperatures are nearly unchecked, and the cold values can be much lower still, as Si₃N₄'s was at 100 K.", "at_300_k_w_per_m_k": 0.839, "along_x_y_and_z_at_300_k_w_per_m_k": [0.852, 0.813, 0.852], "by_temperature_w_per_m_k": {"100 K": 0.4, "150 K": 0.571, "200 K": 0.692, "250 K": 0.777, "300 K": 0.839, "400 K": 0.919, "500 K": 0.966, "600 K": 0.996}}, "dielectric_response": {"method": "Perturbation theory in r²SCAN+rVV10 by our DFT code, on a shifted 2×2×2 mesh, with the ions' part from the harmonic modes at Γ. One soft mode can dominate that part in a cell.", "known_error": "These weren't themselves checked against measurements. In 356 oxide cells both constants were a median 2% above those of a method in VASP, whose static constant erred by about 25% against measured oxides. That one was 1.6 to 1.8 times too high for five of nine films with much La or Zr, and only 0.4 to 0.6 of the four highest measured constants, those of Nb₂O₅, SrTa₂O₆, LaLuO₃ and a bismuth borate.", "electronic_dielectric_constant": 2.81, "static_dielectric_constant": 8.68, "mean_born_charges_e": {"Al": 2.8, "Ge": 3.18, "La": 3.91, "O": -1.8, "Si": 3.22}}, "run_times": ["r²SCAN+rVV10 relaxation, perturbation theory with a field and Allen–Feldman sums in our DFT code (98 atoms): 420 s on 16 vCPUs (AMD EPYC)."]}